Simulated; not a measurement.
{"formula": "LiCeSn2", "space_group": "Cmcm", "property": "electric field gradients and quadrupole couplings", "method": {"name": "r²SCAN", "program": "dft", "known_error": "In our tests on 74 crystals, none a known magnet or with a U, 83 quadrupole couplings lay typically 10% from the measured ones, but small ones can be far off, and in four salts with nearly degenerate d orbitals Fe's Mössbauer splittings were mostly 1.6 to 3 times too large."}, "notes": ["The gradients are for atoms at rest. Vzz is the tensor's principal value of largest size. A coupling is the size of eQVzz/h, for the isotope's tabulated quadrupole moment Q (Stone, IAEA, INDC(NDS)-0833, 2021). A site's number counts its element's sites in the structure's order.", "Spin–orbit coupling is left out, which can move the gradients at and beside Ce and Sn. In our tests it moved some heavy elements' by next to nothing, and Bi's in Bi₂Se₃ by over half.", "The gradients are those of the magnetic state, whose order, uneven filling of the orbitals or slight distortion can give a site a gradient or an asymmetry that the structure's symmetry forbids. Where it makes a site's atoms differ, the largest is given. An NQR line leaves out the hyperfine field of that order, which would split it.", "The remaining notes are on the crystal's structure and ground state.", "A real form can lie above another if it is made at high pressure or temperature. DFT can also misrank two forms, as r²SCAN puts rutile above anatase, and hcp Co above bcc.", "r²SCAN leaves the 4f electron of trivalent Ce at the Fermi level, which can make an insulator a metal. A partly filled 4f shell has several states in r²SCAN, and a calculation can end in one that is up to 0.1 eV per atom above the lowest.", "r²SCAN can give a metal moments that are too large, or that the real one lacks, and can choose the wrong order."], "caution": "Some of these results are doubtful; see the notes after them.", "structure": {"cell": {"a": 4.559, "b": 19.09, "c": 4.555}, "sites": [["Li", "4c", 0, 0.176, 0.25], ["Ce", "4c", 0, 0.3927, 0.25], ["Sn", "4c", 0, 0.0433, 0.25], ["Sn", "4c", 0, 0.7502, 0.25]], "relaxed_in": "r²SCAN", "starting_structure": "a calculated one from the Materials Project"}, "values": {"sites": {"Li": {"Vzz_1e21_V_per_m2": 0.03}, "Ce": {"Vzz_1e21_V_per_m2": null}, "Sn1": {"Vzz_1e21_V_per_m2": 9.6, "asymmetry": 0.94}, "Sn2": {"Vzz_1e21_V_per_m2": -23.0, "asymmetry": 0.06}}}, "ground_state": {"method": "r²SCAN", "program": "dft", "energy_above_hull_meV_per_atom": 6, "magnetic_order": "antiferromagnetic", "kind_of_order_is_decided_in_this_method": false}, "notes_on_the_results": {"notes": ["In 10²¹ V/m², Vzz comes out as −1.89 (asymmetry 0.57) at Ce. That isn't given as a value, since the f shell may be partly filled, and this calculation can't be relied on for which of its orbitals are filled.", "At Sn1 and Sn2, a coarser mesh of k-points may change the gradient by up to a quarter, or by 0.04 × 10²¹ V/m² where it is small.", "At Li the asymmetry comes out as 0.12, with Vzz along b (towards a neighbouring Sn), and 7Li's coupling and highest NQR line as 0.032 and 0.016 MHz. Only Vzz is given as a value, and it shows only that the gradient is near zero, since in a metal so small a one may be mostly the k-mesh's noise.", "Where the asymmetry is near 1, Vzz's sign and axis say little.", "The remaining notes are on the crystal's structure and ground state.", "The crystal lies 6 meV per atom above another structure of this formula, one built by analogy with a form of LiCeGe₂, in space group Pnma.", "The magnetic order is undecided, since the lowest states are too close to rank with confidence."]}, "run_times": {"this_property": ["r²SCAN single point with electric field gradients, 2 runs (16 atoms, spin-polarised): 58 s (224 k-points) and 97 s (504 k-points) on 16 vCPUs (AMD EPYC)."]}}